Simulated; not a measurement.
{"formula": "Rb4La3BiSe8", "space_group": "R-3m", "property": "relaxed structure and formation energy", "method": {"name": "r²SCAN+rVV10", "program": "our DFT code"}, "notes": ["A learned potential took the relaxation's first steps, and DFT finished it. No distortion of lower symmetry was looked for, except any that an order of spins or orbitals brings, so the crystal may be unstable against one.", "The values with spin–orbit coupling rest on a further run, with no atom moved. All the others leave it out. In our tests on six compounds, our DFT code and VASP differed by 0.01 eV per atom on average in the coupling's effect on the formation energy.", "The hull is built from a list of measured and predicted phases of these elements, in the same method. Most of those were relaxed by a learned potential and then loosely by DFT, which in a few left the potential's cell as it was.", "Without spin–orbit coupling, which lowers free atoms of Tl, Pb, Bi and Po, the cohesive energy is too high.", "A label such as Rb1 counts that element's sites, in the structure's order.", "The formation energy is relative to bcc Rb, double hcp La, rhombohedral Bi and trigonal Se.", "Our list of phases has no other structure of this formula, so none was compared.", "Without spin–orbit coupling, the gap in r²SCAN+rVV10 of a compound of Pb, Bi or Po can be far wider than the real one, as it is in PbTe and Bi₂Te₃.", "With spin–orbit coupling a gap in r²SCAN+rVV10 is usually too narrow, so it needn't be nearer the real one than the gap without."], "caution": "Some of these results are doubtful; see the notes after them.", "values": {"formation_energy_eV_per_atom": -1.792, "energy_above_hull_meV_per_atom": 3, "cohesive_energy_eV_per_atom": 4.3, "band_gap_eV": 2.7, "density_g_per_cm3": 5.01, "volume_Å3_per_atom": 33.14, "magnetic_order": "none", "formation_energy_with_spin_orbit_eV_per_atom": -1.773, "band_gap_with_spin_orbit_eV": 2.17, "dimensions_of_bonding": 3, "is_polar": false, "nearest_neighbours_Å": {"Bi–Se": 2.99, "La–Se": 3.02, "Rb–Se": 3.44}, "neighbours": {"Rb1": "6 Se at 3.47 Å [RbSe₆ octahedron, angles 80 to 100°]", "Rb2": "6 Se at 3.44 Å [RbSe₆ octahedron, angles 79 to 101°]", "La": "6 Se (2 at 3.02 and 4 at 3.03 Å) [LaSe₆ octahedron, angles 85 to 95°]", "Bi": "6 Se at 2.99 Å [BiSe₆ octahedron, angles 87 to 93°]", "Se1": "3 La at 3.02 Å and 3 Rb at 3.44 Å", "Se2": "1 Bi at 2.99 Å, 2 La at 3.03 Å and 3 Rb (2 at 3.44 and 1 at 3.47 Å)"}, "lowest_mixture_of_other_formulas": [{"formula": "RbLaSe2", "space_group": "R-3m", "share_of_atoms": 0.75, "formation_energy_eV_per_atom": -2.088, "structure_is_from": "the Materials Project"}, {"formula": "RbBiSe2", "space_group": "R-3m", "share_of_atoms": 0.25, "formation_energy_eV_per_atom": -0.917, "structure_is_by_analogy": true}], "energy_above_that_mixture_meV_per_atom": 3}, "structure": {"cell": {"a": 8.808, "c": 23.675}, "sites": [["Rb", "3a", 0, 0, 0], ["Rb", "9e", 0.5, 0, 0], ["La", "9d", 0.5, 0, 0.5], ["Bi", "3b", 0, 0, 0.5], ["Se", "6c", 0, 0, 0.2352], ["Se", "18h", 0.1646, 0.8354, 0.5683]], "relaxed_in": "r²SCAN+rVV10", "before_relaxation": {"source": "a calculated one from the Alexandria database", "space_group": "R-3m", "cell": {"a": 8.886, "c": 24.013}, "sites": [["Rb", "3a", 0, 0, 0], ["Rb", "9e", 0.5, 0, 0], ["La", "9d", 0.5, 0, 0.5], ["Bi", "3b", 0, 0, 0.5], ["Se", "6c", 0, 0, 0.234], ["Se", "18h", 0.1651, 0.8349, 0.5673]]}}, "notes_on_the_results": {"notes": ["Through its 6 Se, La shares edges with 4 La and 2 Bi. Through its 6 Se, Bi shares edges with 6 La. That count leaves out Rb.", "No moments survive from a start with parallel spins.", "Whether the band gap is direct is left open, since the calculated cell is nearly 4 copies of a smaller one, whose bands it folds together."], "on_the_method": {"known_error": "On compounds with a large volume per atom in our tests, it missed measured formation enthalpies by 0.06 eV per atom and volumes by 1.7% on average. Its competing phases and elements may have used any of our builds. Put on one zero, their energies agreed within 0.13 meV per atom in nine of ten, but about one magnetic run in fifty ended in another state."}}, "run_times": {"relaxation_and_ground_state": ["The learned potential PET-MAD, first guess at the structure, which DFT may not use (16 atoms): 11 s on 4 vCPUs (AMD EPYC).", "Our DFT code, r²SCAN+rVV10 single point, 2 runs (16 atoms): 5 s (16 k-points) and 42 s (25 k-points, spin-polarised) on 4 vCPUs.", "Our DFT code, r²SCAN+rVV10 single point (16 atoms, 108 k-points): 11 s on 16 vCPUs (Intel Xeon).", "Our DFT code, r²SCAN+rVV10 relaxation (16 atoms, 25 k-points, 5 steps): 11 s on 16 vCPUs (Intel Xeon).", "Our DFT code, r²SCAN+rVV10 single point with band energies, 2 runs (16 atoms, 25 k-points): 10 s (bands at 20 k-points) and 14 s (bands at 28 k-points) on 16 vCPUs (Intel Xeon).", "Our DFT code, r²SCAN+rVV10+SOC single point with band energies, 2 runs (16 atoms, 16 k-points): 19 s (bands at 8 k-points) and 24 s (with a search for the band edges over many further k-points) on 16 vCPUs (Intel Xeon).", "Together these used 28 vCPU-minutes."]}}